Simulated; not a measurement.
{"formula": "C6H16Br4CuN2", "space_group": "P-1", "property": "refractive index and optical absorption", "method": {"name": "r²SCAN+rVV10 by independent particles, moved to HSE06's gap, without excitons, local fields, phonons or spin–orbit coupling", "program": "dft", "known_error": "We have no test on magnets, and in our tests on 54 other crystals with direct gaps over 1.2 eV, it missed the refractive index measured below the gap by 3% on average."}, "notes": ["The onsets share the error of HSE06's gap. In our tests on 44 magnetic insulators of 3d metals, HSE06 missed the measured gap, mostly an edge of absorption, by 0.7 eV on average, and was usually too wide.", "Coordinates of k are in the reciprocal axes of the conventional cell.", "The remaining notes are on the crystal's structure and ground state.", "r²SCAN binds monovalent Cu in halides too weakly against divalent Cu and the metal, by 0.3 to 0.5 eV for each Cu atom in our tests against measurement. So it makes the real CuCl, CuBr and CuI unstable, and halides with less Cu too stable.", "Without a U, the gap in r²SCAN+rVV10 of a compound with moments on an open d shell can be several times too narrow.", "r²SCAN+rVV10 can choose the wrong magnetic order, or give one to a crystal that really has none."], "caution": "Some of these results are doubtful; see the notes after them.", "values": {"refractive_index_at_long_wavelengths": 1.74, "electronic_permittivity": 3.03, "refractive_index_at_589_nm": 1.88, "refractive_index_at_589_nm_by_polarisation": {"perpendicular to the ab plane": 1.73, "at 32° from a": 1.94, "at 32° from b": 1.95}, "birefringence_at_long_wavelengths": 0.093, "birefringence_at_589_nm": 0.226, "abbe_number": null, "onset_of_direct_absorption_at_1_per_μm_eV": 2.17, "onset_above_band_gap_eV": 0.0, "onset_of_direct_absorption_at_10_per_μm_eV": 3.1, "direct_absorption_at_589_nm_per_μm": 0, "efficiency_of_an_ideal_solar_cell_0.5_μm_thick_by_direct_absorption_percent": 15.7}, "structure": {"cell": {"a": 7.012, "b": 7.049, "c": 13.511, "alpha": 92.74, "beta": 98.13, "gamma": 90.11}, "sites": [["N", "2i", 0.0142, 0.4246, 0.0973], ["N", "2i", 0.4414, 0.0256, 0.5971], ["H", "2i", 0.0641, 0.3192, 0.1451], ["H", "2i", 0.0562, 0.4753, 0.8622], ["H", "2i", 0.048, 0.7752, 0.0219], ["H", "2i", 0.156, 0.2971, 0.5968], ["H", "2i", 0.1956, 0.3927, 0.4831], ["H", "2i", 0.2187, 0.0353, 0.4775], ["H", "2i", 0.2608, 0.3952, 0.0276], ["H", "2i", 0.2773, 0.5736, 0.1266], ["H", "2i", 0.261, 0.8576, 0.8991], ["H", "2i", 0.3686, 0.6309, 0.9056], ["H", "2i", 0.3442, -0.0056, 0.6453], ["H", "2i", 0.3809, 0.4038, 0.588], ["H", "2i", 0.4039, 0.7956, 0.0109], ["H", "2i", 0.3991, 0.2207, 0.3694], ["H", "2i", 0.4037, 0.7508, 0.5322], ["H", "2i", 0.4521, 0.8864, 0.3635], ["Cu", "2i", 0.0298, 0.9229, 0.2491], ["C", "2i", 0.1264, 0.6618, 0.9873], ["C", "2i", 0.1847, 0.5109, 0.0615], ["C", "2i", 0.2634, 0.3171, 0.5472], ["C", "2i", 0.3005, 0.741, 0.9479], ["C", "2i", 0.3379, 0.1288, 0.5107], ["C", "2i", 0.4754, 0.1575, 0.4356], ["Br", "2i", 0.095, 0.7982, 0.6785], ["Br", "2i", 0.2075, 0.6623, 0.322], ["Br", "2i", 0.263, 0.2379, 0.8175], ["Br", "2i", 0.2767, 0.064, 0.1721]], "relaxed_in": "r²SCAN+rVV10", "starting_structure": "a measured one from the Crystallography Open Database"}, "ground_state": {"method": "r²SCAN+rVV10", "program": "dft", "energy_above_hull_meV_per_atom": 77, "magnetic_order": "antiferromagnetic", "kind_of_order_is_decided_in_this_method": false}, "notes_on_the_results": {"notes": ["Every transition is moved up by 1.34 eV, which makes the least direct gap 2.17 eV, as in HSE06. That is also its band gap.", "The transition across r²SCAN+rVV10's least direct gap, at the zone-boundary point k = (0, 0, 0.5), is weak: its Kane energy 2|p|²/m is 0.02 eV, as a mean over polarisations. That is summed over the 2 transitions within about 0.03 eV of the lowest. No transition at that point up to 3.0 eV higher has a mean Kane energy of 1 eV.", "Some polarisation reaches 1 per μm at 2.17 eV, and at 2.33 eV all of them do, a spread of 0.16 eV. The first polarisation lies at 38° from b and the last nearly perpendicular to the ab plane, 87° apart.", "Up to 9 eV, the mean ε₂, smoothed by 0.1 eV, has 6 peaks, of which the lowest in energy and the most prominent are 0.49 at 2.3 eV, 0.94 at 3.1 eV, 0.75 at 4.1 eV and 1.6 at 4.7 eV.", "The mean index doesn't rise from 656 nm to 486, where it is 1.81 and 1.76, so it has no Abbe number.", "Sunlight (AM1.5G) offers 11.1 mA/cm² above the band gap of 2.17 eV, of which a film 500 nm thick on a mirror, with no reflection at its front, absorbs 9.1. With only the radiative loss of a perfect absorber with that gap, a film's efficiency would be 15.7%. That is as uncertain as the absorption near the edge.", "The shift exceeds the gap that it corrects, so the strength of the absorption near the edge is uncertain. Where that absorption is strong, the index is uncertain too, even at long wavelengths. In a magnet one shift for all transitions is crude, and those within an ion's own shell, which colour many such crystals, are missing. Local fields, which are strong in a molecule or a molecular ion, would lower the index most along its bonds, and can halve the birefringence.", "The remaining notes are on the crystal's structure and ground state.", "The magnetic order is undecided, since the lowest states are too close to rank with confidence."]}, "run_times": {"this_property": ["HSE06 single point with band energies (58 atoms, 12 k-points, bands at 7 k-points, spin-polarised): 94 s on 32 vCPUs (AMD EPYC).", "r²SCAN+rVV10 single point with independent-particle optics (58 atoms, 64 k-points, 249 bands, k·p interpolation between the k-points, spin-polarised): 7.8 min on 16 vCPUs (Intel Xeon).", "r²SCAN+rVV10 single point with independent-particle optics (58 atoms, 64 k-points, 1 k-point for the optics, 71 empty bands, spin-polarised): 3.7 min on 16 vCPUs (Intel Xeon).", "Together these used 3.9 vCPU-hours."]}}